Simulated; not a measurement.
{"formula": "TaSbS4", "space_group": "P2/m", "property": "plasma frequency and Fermi velocity", "method": {"name": "r²SCAN+rVV10", "program": "The DFT code and BoltzTraP2 26.3.1", "known_error": "In our tests on 28 metals, its plasma frequencies missed the measured ones by 13% in the median and were mostly too high, most of all in the magnets Fe and FeSn, at 1.7 and 2.6 times the measured."}, "notes": ["BoltzTraP2 interpolated the bands from 2926 irreducible k-points. The sums over the Fermi surface are at 300 K, without spin–orbit coupling. The plasma frequency is Drude's, unscreened. All electrons are taken to have one mean free path λ, which isn't calculated. Correlations that make electrons heavier are left out."], "values": {"plasma_frequency_eV": 1.86, "rms_fermi_velocity_1e5_m_per_s": 4.4, "resistivity_times_mean_free_path_1e-16_ohm_m2": 67.2, "lowest_plasma_frequency_eV": 0.72, "highest_plasma_frequency_eV": 2.48, "resistivity_times_mean_free_path_along_best_axis_1e-16_ohm_m2": 36.5, "resistivity_times_mean_free_path_along_worst_axis_1e-16_ohm_m2": 302}, "structure": {"cell": {"a": 6.544, "b": 3.587, "c": 6.29, "beta": 110.56}, "sites": [["Ta", "1a", 0, 0, 0], ["Sb", "1e", 0.5, 0.5, 0], ["S", "2m", 0.218, 0, 0.7566], ["S", "2n", 0.2354, 0.5, 0.2375]], "relaxed_in": "r²SCAN+rVV10", "starting_structure": "a calculated one from the Alexandria database"}, "ground_state": {"method": "r²SCAN+rVV10", "program": "dft", "energy_above_hull_meV_per_atom": 31, "magnetic_order": "none"}, "notes_on_the_results": {"notes": ["The plasma frequency is 2.48 eV along b, 1.93 at 5° from a and 0.72 at 5° from the normal to the ab plane, with a root mean square of 1.86. On their own k-mesh, these sums have 0.16 states per eV and atom at the Fermi level.", "The resistivity times λ is 36.5 × 10⁻¹⁶ Ω m² along b, 71.9 at 7° from a and 302 at 7° from the normal to the ab plane, with a harmonic mean of 67.2."]}, "run_times": {"this_property": ["r²SCAN+rVV10 single point with band energies, 8 runs (6 atoms, 336 k-points): from 7 s (bands at 160 k-points) to 17 s (bands at 1,463 k-points) on 16 vCPUs (AMD EPYC), summing to 94 s.", "BoltzTraP2, band interpolation and Boltzmann transport, 4 runs (6 atoms, 2 bands): from 2 s (160 irreducible k-points) to 27 s (2,926 irreducible k-points) on 4 vCPUs (AMD EPYC), summing to 35 s.", "Together these used 27 vCPU-minutes."]}}